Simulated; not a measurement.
{"reaction": "SeMe(SiH3) → SeMe + SiH3", "what": "Loss of SiH3 from methyl(silyl)selenium as a radical, in the gas", "ligands": {"Me": "methyl", "SiH3": "silyl"}, "about": "Each species is calculated as one uncharged molecule in vacuum, in its lowest form found, whatever its form in a real solid, liquid or vapour. Molecules are chosen to fill series, and some have never been made.", "series": ["Loss of SiH3 from MMe(SiH3) as a radical, in the gas", "Loss of X from SeMeX as a radical, in the gas", "Loss of SiH3 from Se(SiH3)Z as a radical, in the gas"], "method": {"program": "The DFT code, in Gaussian basis sets, with all electrons and scalar relativity (X2C).", "structures": "Shapes, conformers and spins were searched with the learned potential OrbMol-v2. The lowest few of each spin were then relaxed in PBE0-D3(BJ), which also gave the harmonic vibrations. That used x2c-TZVPPall on C and H, and the energies' basis on other atoms.", "energies": "Single points on those structures, each with a search for lower electronic states, in x2c-TZVPPall (quadruple zeta from K on) with added diffuse functions, and with no counterpoise correction. Open shells are unrestricted, and so is a singlet where that lowers it. Each species has the spin that is lowest in ωB97M-V, which is the main method. ωB97M(2) is a double hybrid.", "CCSD(T)": "On restricted Hartree–Fock orbitals, in x2c-TZVPPall, plus MP2's change on going to x2c-QZVPPall with added diffuse functions. Hf to Hg instead have cc-pwCVTZ-PP and cc-pwCVQZ-PP, with core potentials. The valence is correlated, with any shells just under it, and the rest is frozen. It isn't extrapolated to a complete basis.", "thermal_terms": "An ideal gas at 1 bar, of rigid rotors with PBE0-D3(BJ)'s unscaled harmonic vibrations. The entropy of modes under about 100 cm⁻¹ is damped by Grimme's formula. Only one conformer counts, so entropies and free energies of floppy molecules are rough. All the methods share these terms, and the spin–orbit shift.", "charges_and_bond_orders": "Intrinsic charges and spin populations come from the DFT code's own form of intrinsic atomic orbitals, and bond orders are Wiberg–Mayer indices in similar orbitals.", "spin_orbit_coupling": "Only degenerate radicals' first-order lowering is counted, from their PBE0 orbitals, or for a free atom from the DFT code's built-in PBE atom."}, "check_against_measurements": "On 36 measured main-group bond enthalpies (nearly all to H, halogens or alkyls, and none of them to Ga or In), ωB97M-V is off by a mean of 10 kJ/mol (3.1%), and passes the marks that were set beforehand. Its changes between like molecules are 18% off, and 40 of the 40 clear ones have the right sign. The other methods' mean errors are PBE0-D3(BJ) 4.7% on 39, r²SCAN-D4 5.4% on 39, ωB97M(2) 3.3%, CCSD(T) 3.3% on 38. Cases that the two ωB97M functionals were probably fitted to don't count for those.", "check_of_the_search": "Of 139 random reactions that were searched again, with 2.5 times the effort and other random starts, 0 of 263 species and 2 of 32 saddles came out over 4 kJ/mol lower. The largest fall in a barrier was 41 kJ/mol (13%). The reaction enthalpies moved by a mean of 0.1 kJ/mol (0.04%). That leaves out 1 whose repeat hadn't ended.", "products_less_reactants": {"enthalpy_at_298_K_kJ_per_mol": {"ωB97M-V": 304.4, "PBE0-D3(BJ)": 300.5, "r²SCAN-D4": 292.9, "ωB97M(2)": 311.2, "CCSD(T)": 306.1}, "agreement": "The 5 values agree on its sign. They span 18 kJ/mol, or 6% of ωB97M-V's.", "its_parts_kJ_per_mol": {"ωB97M-V electronic energy": 328.1, "spin–orbit shift": -10.4, "PBE0-D3(BJ) zero-point energy": -16.7, "heating to 298 K": 3.4}, "PBE0-D3(BJ)_entropy_at_298_K_J_per_mol_K": 145, "ωB97M-V_Gibbs_energy_at_1_bar_kJ_per_mol": {"298 K": 261, "500 K": 231, "700 K": 201}, "D3(BJ)_dispersion's_part_of_PBE0's_value_kJ_per_mol": 8.0}, "the_broken_bond_in_PBE0-D3(BJ)": {"ligand": "SiH3", "distances_Å": {"Se–Si": 2.265}, "bond_order": 1.02, "relaxed_force_constant_N_per_m": 210, "ligand's_intrinsic_charge_e": 0.15, "ligand's_Bader_charge_e": 0.6, "electronic_energy_to_part_the_unrelaxed_fragments_kJ_per_mol": 325, "their_relaxation_afterwards_kJ_per_mol": {"the rest": -1, "the ligand": -1}}, "ceilings_on_the_rate": {"method": "A rough ceiling, as no path was searched: the equilibrium constant, times the rate at which the two products would rejoin if every collision of hard spheres 5 Å across did so, and at most kT/h. A barrier to rejoining, a change of spin or the need to line up makes the real rate lower, perhaps by powers of ten. It's the forward rate alone, in the high-pressure limit, so a small molecule at a reactor's pressure can be far slower, and a surface far faster. The rates aren't checked against measurements, and an error of 10 kJ/mol changes one 8-fold at 300 °C. The methods share their entropies, whose error can be tenfold too, and isn't in the spread.", "200 °C": {"log10_of_the_rate_per_s": {"ωB97M-V": -16.1, "PBE0-D3(BJ)": -15.6, "r²SCAN-D4": -14.8, "ωB97M(2)": -16.8, "CCSD(T)": -16.2}, "spread_across_methods_in_powers_of_ten": 2.0, "in_ωB97M-V": {"set_by": "the products' parting", "ΔH_kJ_per_mol": 304, "log10_of_the_prefactor_of_exp(−ΔH/RT)_per_s": 17.5}}, "300 °C": {"log10_of_the_rate_per_s": {"ωB97M-V": -10.2, "PBE0-D3(BJ)": -9.9, "r²SCAN-D4": -9.2, "ωB97M(2)": -10.8, "CCSD(T)": -10.4}, "spread_across_methods_in_powers_of_ten": 1.7, "in_ωB97M-V": {"set_by": "the products' parting", "ΔH_kJ_per_mol": 303, "log10_of_the_prefactor_of_exp(−ΔH/RT)_per_s": 17.4}}, "400 °C": {"log10_of_the_rate_per_s": {"ωB97M-V": -6.1, "PBE0-D3(BJ)": -5.8, "r²SCAN-D4": -5.2, "ωB97M(2)": -6.6, "CCSD(T)": -6.3}, "spread_across_methods_in_powers_of_ten": 1.4, "in_ωB97M-V": {"set_by": "the products' parting", "ΔH_kJ_per_mol": 302, "log10_of_the_prefactor_of_exp(−ΔH/RT)_per_s": 17.3}}}, "species": [{"species": "SeMe(SiH3)", "name": "methyl(silyl)selenium", "formula": "CH6SeSi", "spin": "singlet", "starts_relaxed": {"by the learned potential": 16, "by DFT, until clearly higher": 1}, "in_PBE0-D3(BJ)": {"bonds_to_the_centre": [{"ligand": "Me", "count": 1, "distances_Å": {"Se–C": 1.958}, "bond_order": 1.01, "relaxed_force_constant_N_per_m": 249, "ligand's_intrinsic_charge_e": -0.04}, {"ligand": "SiH3", "count": 1, "distances_Å": {"Se–Si": 2.265}, "bond_order": 1.02, "relaxed_force_constant_N_per_m": 210, "ligand's_intrinsic_charge_e": 0.15}], "angles_degrees": {"C–Se–Si": [96]}, "centre's_charge_e": {"intrinsic": -0.1, "Bader": -0.55}, "dipole_moment_D": 1.3, "highest_filled_level_eV": -6.6, "orbital_gap_eV": 6.18, "zero_point_energy_kJ_per_mol": 164.4, "entropy_at_298_K_J_per_mol_K": 326, "strongest_harmonic_infrared_bands_[cm⁻¹,km/mol]": [[895, 291], [923, 58], [958, 54], [2208, 182], [2237, 83]], "atoms_Å": "Se 0.000 0.000 0.000; C -0.320 0.896 -1.711; H -1.263 1.436 -1.683; H -0.371 0.110 -2.462; H 0.502 1.569 -1.943; Si 0.056 1.883 1.257; H -1.231 2.622 1.166; H 1.143 2.792 0.808; H 0.297 1.456 2.656"}}, {"species": "SeMe", "name": "methylselenium", "formula": "CH3Se", "spin": "doublet", "⟨S²⟩_in_ωB97M-V": 0.753, "starts_relaxed": {"by the learned potential": 16, "by DFT, until clearly higher": 3}, "in_PBE0-D3(BJ)": {"bonds_to_the_centre": [{"ligand": "Me", "count": 1, "distances_Å": {"Se–C": 1.932}, "bond_order": 1.06, "relaxed_force_constant_N_per_m": 264, "ligand's_intrinsic_charge_e": -0.04}], "centre's_charge_e": {"intrinsic": 0.04, "Bader": 0.06}, "centre's_intrinsic_spin_population": 0.99, "dipole_moment_D": 1.49, "highest_filled_level_eV": -6.3, "orbital_gap_eV": 2.54, "zero_point_energy_kJ_per_mol": 92.3, "entropy_at_298_K_J_per_mol_K": 254, "strongest_harmonic_infrared_bands_[cm⁻¹,km/mol]": [[520, 29], [1366, 6], [1459, 12], [3056, 5], [3144, 7]], "atoms_Å": "Se 0.000 0.000 0.000; C -0.362 -0.458 -1.841; H -1.317 -0.046 -2.160; H 0.434 0.002 -2.432; H -0.327 -1.535 -1.984"}}, {"species": "SiH3", "name": "silyl radical", "formula": "H3Si", "smiles": "[SiH3]", "spin": "doublet", "⟨S²⟩_in_ωB97M-V": 0.751}], "run_times": ["search over shapes, conformers and spins, with the learned potential OrbMol-v2, 3 runs (4 to 9 atoms): 11 to 28 s each on 4 vCPUs (AMD EPYC).", "PBE0-D3(BJ) relaxations and vibrations, in the DFT code, 3 runs (4 to 9 atoms): 9 to 86 s each on 4 vCPUs (AMD EPYC).", "single points in four functionals, with PBE0's charges and bond orders, in the DFT code, 3 runs (4 to 9 atoms): 11 to 47 s each on 4 vCPUs (AMD EPYC).", "CCSD(T) in a triple-zeta basis, and MP2 in a quadruple-zeta one, in the DFT code (9 atoms): 24 s on 8 vCPUs (AMD EPYC).", "CCSD(T) in a triple-zeta basis, and MP2 in a quadruple-zeta one, in the DFT code, 2 runs (4 to 5 atoms): 4 to 53 s each on 4 vCPUs (AMD EPYC).", "PBE0-D3(BJ) single points of the two unrelaxed fragments, in the DFT code (5 atoms): 8 s on 4 vCPUs (AMD EPYC)."]}